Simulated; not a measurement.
{"material": "amorphous Hf₀.₇Si₀.₃O₁.₇₁N₀.₁₉ on 4H-SiC", "family": "amorphous insulators on GaN and silicon carbide", "design": {"channel": "4H-SiC", "host": "Hf", "guest": "Si", "share": 0.3, "nitrogen": 0.1}, "what": "one periodic stack of amorphous Hf₀.₇Si₀.₃O₁.₇₁N₀.₁₉ and 4H-SiC(0001), with two interfaces", "formula": "Hf24C120H24N8O68Si130", "method": "Quenched from the melt with the learned potential PET-MAD, and partly relaxed in r²SCAN with the channel's inner planes held. The barriers use this stack's line-up, HSE06 edges for the channel, and dielectric-dependent PBE0 edges for the vibrating glass. The channel is two mirrored halves, whose backs are capped with hydrogen and face each other across a gap.", "check_against_measurements": {"summary": "Barriers for holes were compared with 18 photoemission values from three groups, mostly of simple oxides on GaN. A change of insulator within one group's values was 0.63 eV off, against 1.03 eV for predicting no change, but among the metal oxides alone it was hardly better than predicting no change. Barriers for electrons failed the same check (1.6 eV off, no better than no change), and oxynitrides, the interface's own dipole and the other properties are unchecked.", "properties": {"barrier for holes": {"bar": "missed, with an error in a change of 0.63 eV, where 0.5 was allowed and predicting no change gives 1.03", "least_change_taken_as_resolved": "0.65 eV"}}, "failed": {"barrier for electrons": "an error in a change of 1.63 eV, against a bar of 0.50 and 1.60 for predicting no change"}}, "known_limit": "Against 12 measured cases on GaN and SiC, ten of this method's conduction edges were within about 0.8 eV, as often high as low. MgO's was about 3 eV too low, and that of an oxide of Al and Ti 1.5 eV too high. So a change in the barrier for electrons between insulators was no better than predicting none.", "caveats": ["By our own rule, a cell is partly crystallised if its cations' strongest Bragg peak is over half a perfect crystal's. Glassy ones have 0.15 to 0.4 of it, and some lie between.", "The hybrid's gaps of these glasses can miss those of real films by about 2 eV either way. Silica's is 9.9 eV against a measured 8.9 (Afanas'ev and Stesmans, 2000), and MgO's barriers on GaN are 2.3 eV for holes and 0.1 for electrons, against a measured 1.2 and 2.8 (Supardan and colleagues, 2019)."], "against_photoemission": "This very pair wasn't compared. In the check's HfO₂ on 4H-SiC, the insulator's conduction edge over the channel's valence edge is 0.23 eV above one group's measured value, and the barrier for holes is 0.57 eV above one group's measured value. Nitrogen moves the valence edge, and this design may miss by another amount.", "quench_ps": 13.8, "partly_crystallised": false, "strongest_bragg_peak_of_the_cations": 0.326, "barriers_ev": {"electrons": 1.186, "holes": 1.807}, "r2scan_gap_at_one_k_point_ev": 2.603, "largest_force_left_ev_angstrom": 0.071, "structure_from_learned_potential": {"lattice_angstrom": [[9.228, 5.328, 0.0], [-9.228, 5.328, 0.0], [0.0, 0.0, 43.84]], "sites_fractional": [["Si", 0.9987, 0.5014, 0.624], ["Si", 0.165, 0.8321, 0.6278], ["Si", 0.9974, 0.999, 0.6252], ["Si", 0.1626, 0.3315, 0.6242], ["Si", 0.3276, 0.6622, 0.6255], ["Si", 0.333, 0.1691, 0.6266], ["Si", 0.4971, 0.4999, 0.6247], ["Si", 0.6637, 0.8347, 0.6242], ["Si", 0.5009, 0.9994, 0.6252], ["Si", 0.6632, 0.3365, 0.6256], ["Si", 0.8321, 0.6655, 0.6245], ["Si", 0.8339, 0.1704, 0.6235], ["C", 0.1651, 0.6685, 0.6112], ["C", 0.3325, 0.9995, 0.613], ["C", 0.1644, 0.1649, 0.6113], ["C", 0.3301, 0.4984, 0.6107], ["C", 0.4955, 0.8308, 0.6108], ["C", 0.4969, 0.3334, 0.6105], ["C", 0.6661, 0.6683, 0.6111], ["C", 0.8325, 0.0012, 0.6107], ["C", 0.6648, 0.1678, 0.6111], ["C", 0.8319, 0.5006, 0.6101], ["C", 0.0003, 0.8336, 0.6118], ["C", 0.9993, 0.3353, 0.6095], ["Si", 0.1665, 0.6675, 0.5679], ["Si", 0.333, 0.9997, 0.5686], ["Si", 0.1665, 0.1663, 0.5679], ["Si", 0.3327, 0.4997, 0.5676], ["Si", 0.4989, 0.8327, 0.5677], ["Si", 0.4992, 0.3331, 0.5678], ["Si", 0.6666, 0.6669, 0.5677], ["Si", 0.8334, 0.0002, 0.5675], ["Si", 0.666, 0.1669, 0.5678], ["Si", 0.833, 0.5001, 0.5675], ["Si", 0.0005, 0.8333, 0.5681], ["Si", 1.0, 0.3338, 0.567], ["C", 0.1667, 0.5, 0.5534], ["C", 0.3333, 0.8333, 0.5534], ["C", 0.1667, 1.0, 0.5534], ["C", 0.3333, 0.3333, 0.5534], ["C", 0.5, 0.6667, 0.5534], ["C", 0.5, 0.1667, 0.5534], ["C", 0.6667, 0.5, 0.5534], ["C", 0.8333, 0.8333, 0.5534], ["C", 0.6667, 1.0, 0.5534], ["C", 0.8333, 0.3333, 0.5534], ["C", 0.0, 0.6667, 0.5534], ["C", 0.0, 0.1667, 0.5534], ["Si", 0.1667, 0.5, 0.5102], ["Si", 0.3333, 0.8333, 0.5102], ["Si", 0.1667, 1.0, 0.5102], ["Si", 0.3333, 0.3333, 0.5102], ["Si", 0.5, 0.6667, 0.5102], ["Si", 0.5, 0.1667, 0.5102], ["Si", 0.6667, 0.5, 0.5102], ["Si", 0.8333, 0.8333, 0.5102], ["Si", 0.6667, 1.0, 0.5102], ["Si", 0.8333, 0.3333, 0.5102], ["Si", 0.0, 0.6667, 0.5102], ["Si", 0.0, 0.1667, 0.5102], ["C", 0.1667, 0.6667, 0.4958], ["C", 0.3333, 0.0, 0.4958], ["C", 0.1667, 0.1667, 0.4958], ["C", 0.3333, 0.5, 0.4958], ["C", 0.5, 0.8333, 0.4958], ["C", 0.5, 0.3333, 0.4958], ["C", 0.6667, 0.6667, 0.4958], ["C", 0.8333, 0.0, 0.4958], ["C", 0.6667, 0.1667, 0.4958], ["C", 0.8333, 0.5, 0.4958], ["C", 0.0, 0.8333, 0.4958], ["C", 0.0, 0.3333, 0.4958], ["Si", 0.1667, 0.6667, 0.4528], ["Si", 0.3333, 0.0, 0.4528], ["Si", 0.1667, 0.1667, 0.4528], ["Si", 0.3333, 0.5, 0.4528], ["Si", 0.5, 0.8333, 0.4528], ["Si", 0.5, 0.3333, 0.4528], ["Si", 0.6667, 0.6667, 0.4528], ["Si", 0.8333, 0.0, 0.4528], ["Si", 0.6667, 0.1667, 0.4528], ["Si", 0.8333, 0.5, 0.4528], ["Si", 0.0, 0.8333, 0.4528], ["Si", 0.0, 0.3333, 0.4528], ["C", 1.0, 0.5, 0.4386], ["C", 0.1667, 0.8333, 0.4386], ["C", 0.0, 0.0, 0.4386], ["C", 0.1667, 0.3333, 0.4386], ["C", 0.3333, 0.6667, 0.4386], ["C", 0.3333, 0.1667, 0.4386], ["C", 0.5, 0.5, 0.4386], ["C", 0.6667, 0.8333, 0.4386], ["C", 0.5, 1.0, 0.4386], ["C", 0.6667, 0.3333, 0.4386], ["C", 0.8333, 0.6667, 0.4386], ["C", 0.8333, 0.1667, 0.4386], ["Si", 1.0, 0.5, 0.3954], ["Si", 0.1667, 0.8333, 0.3954], ["Si", 0.0, 0.0, 0.3954], ["Si", 0.1667, 0.3333, 0.3954], ["Si", 0.3333, 0.6667, 0.3954], ["Si", 0.3333, 0.1667, 0.3954], ["Si", 0.5, 0.5, 0.3954], ["Si", 0.6667, 0.8333, 0.3954], ["Si", 0.5, 1.0, 0.3954], ["Si", 0.6667, 0.3333, 0.3954], ["Si", 0.8333, 0.6667, 0.3954], ["Si", 0.8333, 0.1667, 0.3954], ["C", 0.1667, 0.6667, 0.381], ["C", 0.3333, 0.0, 0.381], ["C", 0.1667, 0.1667, 0.381], ["C", 0.3333, 0.5, 0.381], ["C", 0.5, 0.8333, 0.381], ["C", 0.5, 0.3333, 0.381], ["C", 0.6667, 0.6667, 0.381], ["C", 0.8333, 0.0, 0.381], ["C", 0.6667, 0.1667, 0.381], ["C", 0.8333, 0.5, 0.381], ["C", 0.0, 0.8333, 0.381], ["C", 0.0, 0.3333, 0.381], ["H", 0.1667, 0.6667, 0.3566], ["H", 0.3333, 0.0, 0.3566], ["H", 0.1667, 0.1667, 0.3566], ["H", 0.3333, 0.5, 0.3566], ["H", 0.5, 0.8333, 0.3566], ["H", 0.5, 0.3333, 0.3566], ["H", 0.6667, 0.6667, 0.3566], ["H", 0.8333, 0.0, 0.3566], ["H", 0.6667, 0.1667, 0.3566], ["H", 0.8333, 0.5, 0.3566], ["H", 0.0, 0.8333, 0.3566], ["H", 0.0, 0.3333, 0.3566], ["Si", 0.0045, 0.505, 0.9983], ["Si", 0.1698, 0.8363, 0.0003], ["Si", 0.008, 0.0089, 0.9991], ["Si", 0.1674, 0.3441, 0.001], ["Si", 0.3339, 0.6687, 0.9995], ["Si", 0.3303, 0.1682, 0.0004], ["Si", 0.4988, 0.5013, 1.0], ["Si", 0.6734, 0.8412, 0.9997], ["Si", 0.5032, 0.0045, 0.9987], ["Si", 0.6625, 0.3327, 0.9993], ["Si", 0.836, 0.6749, 0.9997], ["Si", 0.8387, 0.1761, 0.9995], ["C", 0.1686, 0.6694, 0.0145], ["C", 0.3358, 0.0032, 0.0144], ["C", 0.168, 0.1737, 0.014], ["C", 0.3363, 0.5059, 0.0152], ["C", 0.5036, 0.8371, 0.0124], ["C", 0.4989, 0.335, 0.0145], ["C", 0.6677, 0.6709, 0.0136], ["C", 0.8388, 0.0063, 0.0136], ["C", 0.669, 0.1701, 0.0142], ["C", 0.8335, 0.5035, 0.0114], ["C", 0.0034, 0.8391, 0.0142], ["C", 0.0008, 0.3402, 0.0152], ["Si", 0.1669, 0.6666, 0.0573], ["Si", 0.3341, 0.0006, 0.0573], ["Si", 0.1667, 0.1675, 0.0574], ["Si", 0.3337, 0.5011, 0.0577], ["Si", 0.5007, 0.834, 0.0568], ["Si", 0.4997, 0.3333, 0.0574], ["Si", 0.6667, 0.6675, 0.0572], ["Si", 0.8345, 0.0012, 0.0571], ["Si", 0.6669, 0.1673, 0.0571], ["Si", 0.8334, 0.5003, 0.0564], ["Si", 0.0006, 0.8344, 0.0573], ["Si", 1.0, 0.3348, 0.0576], ["C", 0.1667, 0.5, 0.0717], ["C", 0.3333, 0.8333, 0.0717], ["C", 0.1667, 1.0, 0.0717], ["C", 0.3333, 0.3333, 0.0717], ["C", 0.5, 0.6667, 0.0717], ["C", 0.5, 0.1667, 0.0717], ["C", 0.6667, 0.5, 0.0717], ["C", 0.8333, 0.8333, 0.0717], ["C", 0.6667, 1.0, 0.0717], ["C", 0.8333, 0.3333, 0.0717], ["C", 0.0, 0.6667, 0.0717], ["C", 0.0, 0.1667, 0.0717], ["Si", 0.1667, 0.5, 0.1149], ["Si", 0.3333, 0.8333, 0.1149], ["Si", 0.1667, 1.0, 0.1149], ["Si", 0.3333, 0.3333, 0.1149], ["Si", 0.5, 0.6667, 0.1149], ["Si", 0.5, 0.1667, 0.1149], ["Si", 0.6667, 0.5, 0.1149], ["Si", 0.8333, 0.8333, 0.1149], ["Si", 0.6667, 1.0, 0.1149], ["Si", 0.8333, 0.3333, 0.1149], ["Si", 0.0, 0.6667, 0.1149], ["Si", 0.0, 0.1667, 0.1149], ["C", 0.1667, 0.6667, 0.1293], ["C", 0.3333, 0.0, 0.1293], ["C", 0.1667, 0.1667, 0.1293], ["C", 0.3333, 0.5, 0.1293], ["C", 0.5, 0.8333, 0.1293], ["C", 0.5, 0.3333, 0.1293], ["C", 0.6667, 0.6667, 0.1293], ["C", 0.8333, 0.0, 0.1293], ["C", 0.6667, 0.1667, 0.1293], ["C", 0.8333, 0.5, 0.1293], ["C", 0.0, 0.8333, 0.1293], ["C", 0.0, 0.3333, 0.1293], ["Si", 0.1667, 0.6667, 0.1723], ["Si", 0.3333, 0.0, 0.1723], ["Si", 0.1667, 0.1667, 0.1723], ["Si", 0.3333, 0.5, 0.1723], ["Si", 0.5, 0.8333, 0.1723], ["Si", 0.5, 0.3333, 0.1723], ["Si", 0.6667, 0.6667, 0.1723], ["Si", 0.8333, 0.0, 0.1723], ["Si", 0.6667, 0.1667, 0.1723], ["Si", 0.8333, 0.5, 0.1723], ["Si", 0.0, 0.8333, 0.1723], ["Si", 0.0, 0.3333, 0.1723], ["C", 1.0, 0.5, 0.1865], ["C", 0.1667, 0.8333, 0.1865], ["C", 0.0, 0.0, 0.1865], ["C", 0.1667, 0.3333, 0.1865], ["C", 0.3333, 0.6667, 0.1865], ["C", 0.3333, 0.1667, 0.1865], ["C", 0.5, 0.5, 0.1865], ["C", 0.6667, 0.8333, 0.1865], ["C", 0.5, 1.0, 0.1865], ["C", 0.6667, 0.3333, 0.1865], ["C", 0.8333, 0.6667, 0.1865], ["C", 0.8333, 0.1667, 0.1865], ["Si", 1.0, 0.5, 0.2297], ["Si", 0.1667, 0.8333, 0.2297], ["Si", 0.0, 0.0, 0.2297], ["Si", 0.1667, 0.3333, 0.2297], ["Si", 0.3333, 0.6667, 0.2297], ["Si", 0.3333, 0.1667, 0.2297], ["Si", 0.5, 0.5, 0.2297], ["Si", 0.6667, 0.8333, 0.2297], ["Si", 0.5, 1.0, 0.2297], ["Si", 0.6667, 0.3333, 0.2297], ["Si", 0.8333, 0.6667, 0.2297], ["Si", 0.8333, 0.1667, 0.2297], ["C", 0.1667, 0.6667, 0.2441], ["C", 0.3333, 0.0, 0.2441], ["C", 0.1667, 0.1667, 0.2441], ["C", 0.3333, 0.5, 0.2441], ["C", 0.5, 0.8333, 0.2441], ["C", 0.5, 0.3333, 0.2441], ["C", 0.6667, 0.6667, 0.2441], ["C", 0.8333, 0.0, 0.2441], ["C", 0.6667, 0.1667, 0.2441], ["C", 0.8333, 0.5, 0.2441], ["C", 0.0, 0.8333, 0.2441], ["C", 0.0, 0.3333, 0.2441], ["H", 0.1667, 0.6667, 0.2685], ["H", 0.3333, 0.0, 0.2685], ["H", 0.1667, 0.1667, 0.2685], ["H", 0.3333, 0.5, 0.2685], ["H", 0.5, 0.8333, 0.2685], ["H", 0.5, 0.3333, 0.2685], ["H", 0.6667, 0.6667, 0.2685], ["H", 0.8333, 0.0, 0.2685], ["H", 0.6667, 0.1667, 0.2685], ["H", 0.8333, 0.5, 0.2685], ["H", 0.0, 0.8333, 0.2685], ["H", 0.0, 0.3333, 0.2685], ["O", 0.0006, 0.3362, 0.7104], ["O", 0.2419, 0.0848, 0.7758], ["O", 0.174, 0.6389, 0.7177], ["Hf", 0.6368, 0.5001, 0.6918], ["O", 0.7441, 0.2784, 0.7751], ["O", 0.8343, 0.6664, 0.6625], ["O", 0.3842, 0.4135, 0.7768], ["N", 0.0133, 0.0055, 0.9582], ["N", 0.6722, 0.3538, 0.6639], ["O", 0.9393, 0.7212, 0.851], ["Si", 0.1773, 0.1142, 0.937], ["Hf", 0.9563, 0.8162, 0.6949], ["O", 0.6434, 0.7988, 0.8202], ["O", 0.7917, 0.4566, 0.7187], ["Si", 0.2737, 0.6913, 0.8371], ["O", 0.1704, 0.5043, 0.9107], ["Hf", 0.3186, 0.2508, 0.8078], ["Hf", 0.3368, 0.1828, 0.7084], ["O", 0.3327, 0.1729, 0.6636], ["O", 0.045, 0.8383, 0.7998], ["O", 0.6729, 0.6108, 0.851], ["O", 0.2537, 0.8292, 0.8489], ["Hf", 0.2894, 0.9371, 0.8041], ["N", 0.8757, 0.4215, 0.905], ["Si", 0.6032, 0.9316, 0.6847], ["Hf", 0.7121, 0.8598, 0.7381], ["O", 0.908, 0.9491, 0.8514], ["O", 0.7549, 0.1302, 0.8235], ["O", 0.5081, 0.3476, 0.8277], ["Hf", 0.6781, 0.2627, 0.8905], ["O", 0.0194, 0.5138, 0.9606], ["O", 0.1678, 0.8239, 0.9632], ["Hf", 0.801, 0.0666, 0.8625], ["O", 0.1809, 0.0184, 0.9057], ["O", 0.365, 0.8628, 0.9079], ["Si", 0.5374, 0.8129, 0.7958], ["O", 0.9476, 0.7238, 0.736], ["O", 0.0613, 0.7274, 0.9006], ["O", 0.6353, 0.9698, 0.7759], ["Hf", 0.9576, 0.3081, 0.9256], ["O", 0.148, 0.3248, 0.6616], ["Hf", 0.567, 0.9143, 0.924], ["O", 0.5046, 0.3655, 0.7214], ["Si", 0.6601, 0.1257, 0.7939], ["O", 0.1743, 0.2258, 0.7145], ["Si", 0.4828, 0.1597, 0.9493], ["O", 0.9895, 0.2435, 0.8791], ["Hf", 0.2123, 0.4885, 0.6944], ["O", 0.9324, 0.9682, 0.7228], ["O", 0.6598, 0.8505, 0.6616], ["Si", 0.3834, 0.5391, 0.7576], ["O", 0.7057, 0.8632, 0.9606], ["O", 0.8539, 0.1947, 0.9629], ["Hf", 0.8389, 0.7881, 0.818], ["O", 0.758, 0.4144, 0.8508], ["O", 0.4829, 0.1818, 0.9121], ["Hf", 0.9662, 0.5574, 0.8692], ["O", 0.0177, 0.5596, 0.7722], ["O", 0.3753, 0.5277, 0.721], ["O", 0.4853, 0.4941, 0.9631], ["O", 0.9981, 0.4962, 0.6616], ["O", 0.5001, 0.5044, 0.6616], ["Hf", 0.3045, 0.8696, 0.7056], ["Hf", 0.0498, 0.9165, 0.7582], ["Hf", 0.9973, 0.8695, 0.8837], ["O", 0.3724, 0.6332, 0.8533], ["O", 0.7164, 0.711, 0.7117], ["O", 0.5444, 0.1049, 0.8614], ["O", 0.3281, 0.6645, 0.9614], ["O", 0.4339, 0.0658, 0.7164], ["O", 0.1674, 0.3651, 0.9647], ["O", 0.3111, 0.6457, 0.6627], ["Hf", 0.3375, 0.4817, 0.9338], ["O", 0.1577, 0.8279, 0.666], ["Hf", 0.1737, 0.6878, 0.934], ["O", 0.987, 0.9929, 0.6635], ["Hf", 0.9858, 0.1484, 0.6946], ["N", 0.7401, 0.1228, 0.9059], ["O", 0.6264, 0.8841, 0.8781], ["Hf", 0.1899, 0.4069, 0.8664], ["N", 0.3238, 0.1533, 0.9607], ["O", 0.5306, 0.7033, 0.7663], ["O", 0.8366, 0.706, 0.9625], ["O", 0.4947, 0.0889, 0.7975], ["Hf", 0.5455, 0.6681, 0.8752], ["Hf", 0.3528, 0.0104, 0.8775], ["O", 0.8419, 0.1813, 0.6611], ["O", 0.8431, 0.8707, 0.7747], ["Hf", 0.8188, 0.483, 0.7634], ["Si", 0.8512, 0.8534, 0.948], ["O", 0.8383, 0.8348, 0.9112], ["O", 0.2405, 0.8255, 0.7573], ["N", 0.3748, 0.7861, 0.8062], ["N", 0.1134, 0.537, 0.8442], ["O", 0.6268, 0.3079, 0.9621], ["O", 0.1887, 0.2532, 0.9196], ["O", 0.7447, 0.0293, 0.7075], ["O", 0.7498, 0.5607, 0.8002], ["N", 0.5067, 0.0175, 0.9594], ["Si", 0.1714, 0.6477, 0.7554], ["Si", 0.6667, 0.4751, 0.8325], ["O", 0.1959, 0.298, 0.8311], ["O", 0.5112, 0.9879, 0.6636], ["O", 0.2762, 0.0685, 0.8382], ["O", 0.1607, 0.9538, 0.7145], ["O", 0.507, 0.6959, 0.9187], ["Hf", 0.8373, 0.3516, 0.6865], ["O", 0.3892, 0.4598, 0.8886], ["O", 0.4895, 0.8339, 0.7108], ["O", 0.2493, 0.5607, 0.7675]]}, "structure_after_r2scan": {"lattice_angstrom": [[9.228, 5.328, 0.0], [-9.228, 5.328, 0.0], [0.0, 0.0, 43.84]], "sites_fractional": [["Si", 0.999, 0.4984, 0.6242], ["Si", 0.1643, 0.8295, 0.6262], ["Si", 0.9976, 0.9966, 0.6252], ["Si", 0.1636, 0.3289, 0.6245], ["Si", 0.3282, 0.6623, 0.6253], ["Si", 0.3337, 0.1657, 0.6268], ["Si", 0.4975, 0.4974, 0.625], ["Si", 0.6647, 0.8318, 0.6239], ["Si", 0.5013, 0.9959, 0.625], ["Si", 0.6641, 0.3335, 0.6256], ["Si", 0.8319, 0.6626, 0.6248], ["Si", 0.8338, 0.1665, 0.6236], ["C", 0.1648, 0.6655, 0.6107], ["C", 0.3334, 0.9974, 0.6126], ["C", 0.1654, 0.1629, 0.6115], ["C", 0.3306, 0.4973, 0.6111], ["C", 0.4966, 0.8288, 0.6106], ["C", 0.4972, 0.331, 0.6107], ["C", 0.666, 0.6654, 0.6111], ["C", 0.8328, 0.9986, 0.6105], ["C", 0.6648, 0.1645, 0.6112], ["C", 0.8328, 0.4984, 0.6103], ["C", 0.9991, 0.8312, 0.6115], ["C", 0.9996, 0.3323, 0.6099], ["Si", 0.1662, 0.6665, 0.5677], ["Si", 0.3335, 0.9996, 0.5684], ["Si", 0.1667, 0.166, 0.568], ["Si", 0.3327, 0.4995, 0.5678], ["Si", 0.4989, 0.8322, 0.5676], ["Si", 0.4992, 0.3326, 0.5679], ["Si", 0.6666, 0.6663, 0.5678], ["Si", 0.8335, 0.9999, 0.5675], ["Si", 0.666, 0.1663, 0.5678], ["Si", 0.8332, 0.4998, 0.5676], ["Si", 0.9999, 0.8328, 0.5679], ["Si", 1.0, 0.3333, 0.5673], ["C", 0.1667, 0.5, 0.5534], ["C", 0.3333, 0.8333, 0.5534], ["C", 0.1667, 1.0, 0.5534], ["C", 0.3333, 0.3333, 0.5534], ["C", 0.5, 0.6667, 0.5534], ["C", 0.5, 0.1667, 0.5534], ["C", 0.6667, 0.5, 0.5534], ["C", 0.8333, 0.8333, 0.5534], ["C", 0.6667, 1.0, 0.5534], ["C", 0.8333, 0.3333, 0.5534], ["C", 0.0, 0.6667, 0.5534], ["C", 0.0, 0.1667, 0.5534], ["Si", 0.1667, 0.5, 0.5102], ["Si", 0.3333, 0.8333, 0.5102], ["Si", 0.1667, 1.0, 0.5102], ["Si", 0.3333, 0.3333, 0.5102], ["Si", 0.5, 0.6667, 0.5102], ["Si", 0.5, 0.1667, 0.5102], ["Si", 0.6667, 0.5, 0.5102], ["Si", 0.8333, 0.8333, 0.5102], ["Si", 0.6667, 1.0, 0.5102], ["Si", 0.8333, 0.3333, 0.5102], ["Si", 0.0, 0.6667, 0.5102], ["Si", 0.0, 0.1667, 0.5102], ["C", 0.1667, 0.6667, 0.4958], ["C", 0.3333, 0.0, 0.4958], ["C", 0.1667, 0.1667, 0.4958], ["C", 0.3333, 0.5, 0.4958], ["C", 0.5, 0.8333, 0.4958], ["C", 0.5, 0.3333, 0.4958], ["C", 0.6667, 0.6667, 0.4958], ["C", 0.8333, 0.0, 0.4958], ["C", 0.6667, 0.1667, 0.4958], ["C", 0.8333, 0.5, 0.4958], ["C", 0.0, 0.8333, 0.4958], ["C", 0.0, 0.3333, 0.4958], ["Si", 0.1667, 0.6667, 0.4528], ["Si", 0.3333, 0.0, 0.4528], ["Si", 0.1667, 0.1667, 0.4528], ["Si", 0.3333, 0.5, 0.4528], ["Si", 0.5, 0.8333, 0.4528], ["Si", 0.5, 0.3333, 0.4528], ["Si", 0.6667, 0.6667, 0.4528], ["Si", 0.8333, 0.0, 0.4528], ["Si", 0.6667, 0.1667, 0.4528], ["Si", 0.8333, 0.5, 0.4528], ["Si", 0.0, 0.8333, 0.4528], ["Si", 0.0, 0.3333, 0.4528], ["C", 1.0, 0.5, 0.4386], ["C", 0.1667, 0.8333, 0.4386], ["C", 0.0, 0.0, 0.4386], ["C", 0.1667, 0.3333, 0.4386], ["C", 0.3333, 0.6667, 0.4386], ["C", 0.3333, 0.1667, 0.4386], ["C", 0.5, 0.5, 0.4386], ["C", 0.6667, 0.8333, 0.4386], ["C", 0.5, 1.0, 0.4386], ["C", 0.6667, 0.3333, 0.4386], ["C", 0.8333, 0.6667, 0.4386], ["C", 0.8333, 0.1667, 0.4386], ["Si", 1.0, 0.5, 0.3954], ["Si", 0.1667, 0.8333, 0.3954], ["Si", 0.0, 0.0, 0.3954], ["Si", 0.1667, 0.3333, 0.3954], ["Si", 0.3333, 0.6667, 0.3954], ["Si", 0.3333, 0.1667, 0.3954], ["Si", 0.5, 0.5, 0.3954], ["Si", 0.6667, 0.8333, 0.3954], ["Si", 0.5, 1.0, 0.3954], ["Si", 0.6667, 0.3333, 0.3954], ["Si", 0.8333, 0.6667, 0.3954], ["Si", 0.8333, 0.1667, 0.3954], ["C", 0.1667, 0.6667, 0.381], ["C", 0.3333, 0.0, 0.381], ["C", 0.1667, 0.1667, 0.381], ["C", 0.3333, 0.5, 0.381], ["C", 0.5, 0.8333, 0.381], ["C", 0.5, 0.3333, 0.381], ["C", 0.6667, 0.6667, 0.381], ["C", 0.8333, 0.0, 0.381], ["C", 0.6667, 0.1667, 0.381], ["C", 0.8333, 0.5, 0.381], ["C", 0.0, 0.8333, 0.381], ["C", 0.0, 0.3333, 0.381], ["H", 0.1667, 0.6667, 0.3566], ["H", 0.3333, 0.0, 0.3566], ["H", 0.1667, 0.1667, 0.3566], ["H", 0.3333, 0.5, 0.3566], ["H", 0.5, 0.8333, 0.3566], ["H", 0.5, 0.3333, 0.3566], ["H", 0.6667, 0.6667, 0.3566], ["H", 0.8333, 0.0, 0.3566], ["H", 0.6667, 0.1667, 0.3566], ["H", 0.8333, 0.5, 0.3566], ["H", 0.0, 0.8333, 0.3566], ["H", 0.0, 0.3333, 0.3566], ["Si", 0.003, 0.5017, 0.9987], ["Si", 0.1684, 0.8328, 0.0003], ["Si", 0.0062, 0.0051, 0.9996], ["Si", 0.166, 0.3408, 0.0012], ["Si", 0.3334, 0.6659, 0.9998], ["Si", 0.3292, 0.1655, 0.0005], ["Si", 0.4979, 0.4983, 0.0005], ["Si", 0.6726, 0.838, 0.0001], ["Si", 0.5025, 0.0016, 0.9988], ["Si", 0.6609, 0.3295, 0.9995], ["Si", 0.8345, 0.6713, 0.0001], ["Si", 0.8375, 0.173, 0.0], ["C", 0.1679, 0.6669, 0.0146], ["C", 0.3346, 0.0006, 0.0144], ["C", 0.1669, 0.1711, 0.0141], ["C", 0.3351, 0.503, 0.0153], ["C", 0.5029, 0.8345, 0.0126], ["C", 0.498, 0.3324, 0.0148], ["C", 0.6667, 0.6682, 0.0139], ["C", 0.8375, 0.0036, 0.0138], ["C", 0.6682, 0.1677, 0.0144], ["C", 0.8321, 0.5005, 0.0115], ["C", 0.0025, 0.836, 0.0144], ["C", 1.0, 0.3373, 0.0154], ["Si", 0.1668, 0.6661, 0.0573], ["Si", 0.3338, 0.0, 0.0572], ["Si", 0.1665, 0.1671, 0.0574], ["Si", 0.3334, 0.5006, 0.0577], ["Si", 0.5006, 0.8335, 0.0569], ["Si", 0.4993, 0.3327, 0.0575], ["Si", 0.6664, 0.6669, 0.0573], ["Si", 0.8343, 0.0007, 0.0572], ["Si", 0.6668, 0.1669, 0.0571], ["Si", 0.833, 0.4997, 0.0565], ["Si", 0.0006, 0.8339, 0.0573], ["Si", 0.9999, 0.3344, 0.0577], ["C", 0.1667, 0.5, 0.0717], ["C", 0.3333, 0.8333, 0.0717], ["C", 0.1667, 1.0, 0.0717], ["C", 0.3333, 0.3333, 0.0717], ["C", 0.5, 0.6667, 0.0717], ["C", 0.5, 0.1667, 0.0717], ["C", 0.6667, 0.5, 0.0717], ["C", 0.8333, 0.8333, 0.0717], ["C", 0.6667, 1.0, 0.0717], ["C", 0.8333, 0.3333, 0.0717], ["C", 0.0, 0.6667, 0.0717], ["C", 0.0, 0.1667, 0.0717], ["Si", 0.1667, 0.5, 0.1149], ["Si", 0.3333, 0.8333, 0.1149], ["Si", 0.1667, 1.0, 0.1149], ["Si", 0.3333, 0.3333, 0.1149], ["Si", 0.5, 0.6667, 0.1149], ["Si", 0.5, 0.1667, 0.1149], ["Si", 0.6667, 0.5, 0.1149], ["Si", 0.8333, 0.8333, 0.1149], ["Si", 0.6667, 1.0, 0.1149], ["Si", 0.8333, 0.3333, 0.1149], ["Si", 0.0, 0.6667, 0.1149], ["Si", 0.0, 0.1667, 0.1149], ["C", 0.1667, 0.6667, 0.1293], ["C", 0.3333, 0.0, 0.1293], ["C", 0.1667, 0.1667, 0.1293], ["C", 0.3333, 0.5, 0.1293], ["C", 0.5, 0.8333, 0.1293], ["C", 0.5, 0.3333, 0.1293], ["C", 0.6667, 0.6667, 0.1293], ["C", 0.8333, 0.0, 0.1293], ["C", 0.6667, 0.1667, 0.1293], ["C", 0.8333, 0.5, 0.1293], ["C", 0.0, 0.8333, 0.1293], ["C", 0.0, 0.3333, 0.1293], ["Si", 0.1667, 0.6667, 0.1723], ["Si", 0.3333, 0.0, 0.1723], ["Si", 0.1667, 0.1667, 0.1723], ["Si", 0.3333, 0.5, 0.1723], ["Si", 0.5, 0.8333, 0.1723], ["Si", 0.5, 0.3333, 0.1723], ["Si", 0.6667, 0.6667, 0.1723], ["Si", 0.8333, 0.0, 0.1723], ["Si", 0.6667, 0.1667, 0.1723], ["Si", 0.8333, 0.5, 0.1723], ["Si", 0.0, 0.8333, 0.1723], ["Si", 0.0, 0.3333, 0.1723], ["C", 1.0, 0.5, 0.1865], ["C", 0.1667, 0.8333, 0.1865], ["C", 0.0, 0.0, 0.1865], ["C", 0.1667, 0.3333, 0.1865], ["C", 0.3333, 0.6667, 0.1865], ["C", 0.3333, 0.1667, 0.1865], ["C", 0.5, 0.5, 0.1865], ["C", 0.6667, 0.8333, 0.1865], ["C", 0.5, 1.0, 0.1865], ["C", 0.6667, 0.3333, 0.1865], ["C", 0.8333, 0.6667, 0.1865], ["C", 0.8333, 0.1667, 0.1865], ["Si", 1.0, 0.5, 0.2297], ["Si", 0.1667, 0.8333, 0.2297], ["Si", 0.0, 0.0, 0.2297], ["Si", 0.1667, 0.3333, 0.2297], ["Si", 0.3333, 0.6667, 0.2297], ["Si", 0.3333, 0.1667, 0.2297], ["Si", 0.5, 0.5, 0.2297], ["Si", 0.6667, 0.8333, 0.2297], ["Si", 0.5, 1.0, 0.2297], ["Si", 0.6667, 0.3333, 0.2297], ["Si", 0.8333, 0.6667, 0.2297], ["Si", 0.8333, 0.1667, 0.2297], ["C", 0.1667, 0.6667, 0.2441], ["C", 0.3333, 0.0, 0.2441], ["C", 0.1667, 0.1667, 0.2441], ["C", 0.3333, 0.5, 0.2441], ["C", 0.5, 0.8333, 0.2441], ["C", 0.5, 0.3333, 0.2441], ["C", 0.6667, 0.6667, 0.2441], ["C", 0.8333, 0.0, 0.2441], ["C", 0.6667, 0.1667, 0.2441], ["C", 0.8333, 0.5, 0.2441], ["C", 0.0, 0.8333, 0.2441], ["C", 0.0, 0.3333, 0.2441], ["H", 0.1667, 0.6667, 0.2685], ["H", 0.3333, 0.0, 0.2685], ["H", 0.1667, 0.1667, 0.2685], ["H", 0.3333, 0.5, 0.2685], ["H", 0.5, 0.8333, 0.2685], ["H", 0.5, 0.3333, 0.2685], ["H", 0.6667, 0.6667, 0.2685], ["H", 0.8333, 0.0, 0.2685], ["H", 0.6667, 0.1667, 0.2685], ["H", 0.8333, 0.5, 0.2685], ["H", 0.0, 0.8333, 0.2685], ["H", 0.0, 0.3333, 0.2685], ["O", 0.005, 0.3311, 0.7102], ["O", 0.2392, 0.0708, 0.7761], ["O", 0.1784, 0.6449, 0.7179], ["Hf", 0.6339, 0.4909, 0.692], ["O", 0.7392, 0.2557, 0.7747], ["O", 0.8329, 0.6606, 0.6626], ["O", 0.3696, 0.3973, 0.7767], ["N", 0.0107, 0.9992, 0.9586], ["N", 0.6745, 0.3473, 0.664], ["O", 0.9307, 0.704, 0.8521], ["Si", 0.1733, 0.1054, 0.9371], ["Hf", 0.9611, 0.8087, 0.6948], ["O", 0.6368, 0.7774, 0.8205], ["O", 0.7839, 0.4386, 0.7189], ["Si", 0.271, 0.6758, 0.838], ["O", 0.1709, 0.4963, 0.9113], ["Hf", 0.3142, 0.2352, 0.8077], ["Hf", 0.3359, 0.1664, 0.7089], ["O", 0.334, 0.1639, 0.6638], ["O", 0.0397, 0.8296, 0.8019], ["O", 0.6642, 0.5885, 0.8515], ["O", 0.2517, 0.8142, 0.85], ["Hf", 0.2875, 0.9211, 0.8055], ["N", 0.8765, 0.4097, 0.9055], ["Si", 0.6081, 0.9249, 0.6848], ["Hf", 0.7126, 0.8457, 0.7387], ["O", 0.9039, 0.9343, 0.8517], ["O", 0.7523, 0.1133, 0.8238], ["O", 0.508, 0.3293, 0.8255], ["Hf", 0.6785, 0.2505, 0.8911], ["O", 0.0186, 0.5088, 0.9611], ["O", 0.1662, 0.8175, 0.9633], ["Hf", 0.8007, 0.0535, 0.8629], ["O", 0.1779, 0.0088, 0.9065], ["O", 0.3642, 0.8519, 0.9084], ["Si", 0.5329, 0.7937, 0.796], ["O", 0.9432, 0.7081, 0.7345], ["O", 0.0593, 0.7164, 0.9009], ["O", 0.6327, 0.9511, 0.7764], ["Hf", 0.9598, 0.2976, 0.9264], ["O", 0.1524, 0.3224, 0.6621], ["Hf", 0.5652, 0.9035, 0.9245], ["O", 0.5006, 0.3531, 0.7212], ["Si", 0.6559, 0.1055, 0.7943], ["O", 0.1704, 0.2019, 0.7155], ["Si", 0.4802, 0.1534, 0.9493], ["O", 0.9876, 0.2311, 0.8789], ["Hf", 0.2069, 0.4883, 0.6932], ["O", 0.9327, 0.9539, 0.723], ["O", 0.6629, 0.8454, 0.6613], ["Si", 0.3732, 0.5249, 0.7573], ["O", 0.7048, 0.8571, 0.9608], ["O", 0.8519, 0.188, 0.9635], ["Hf", 0.8346, 0.7716, 0.8184], ["O", 0.7564, 0.3993, 0.8514], ["O", 0.4823, 0.1735, 0.9122], ["Hf", 0.9651, 0.5446, 0.8697], ["O", 0.0047, 0.5344, 0.7702], ["O", 0.3607, 0.5109, 0.7207], ["O", 0.4841, 0.4882, 0.9638], ["O", 0.0004, 0.4904, 0.6621], ["O", 0.5, 0.499, 0.6619], ["Hf", 0.3126, 0.8587, 0.6995], ["Hf", 0.0506, 0.895, 0.7589], ["Hf", 0.9972, 0.8585, 0.8835], ["O", 0.3691, 0.6211, 0.8556], ["O", 0.7085, 0.695, 0.7125], ["O", 0.5424, 0.0905, 0.8622], ["O", 0.3288, 0.6605, 0.9618], ["O", 0.4332, 0.0482, 0.7158], ["O", 0.165, 0.3607, 0.9648], ["O", 0.3121, 0.6558, 0.6629], ["Hf", 0.3378, 0.4745, 0.9342], ["O", 0.1576, 0.8238, 0.6641], ["Hf", 0.1727, 0.6801, 0.9345], ["O", 0.989, 0.99, 0.6633], ["Hf", 0.9882, 0.1386, 0.6954], ["N", 0.7415, 0.112, 0.9066], ["O", 0.6276, 0.8723, 0.879], ["Hf", 0.1897, 0.393, 0.8674], ["N", 0.3219, 0.1494, 0.9606], ["O", 0.5245, 0.6852, 0.7661], ["O", 0.8346, 0.7003, 0.9629], ["O", 0.4917, 0.0712, 0.7983], ["Hf", 0.5454, 0.6563, 0.8757], ["Hf", 0.3517, 0.9991, 0.8782], ["O", 0.8398, 0.1736, 0.6613], ["O", 0.8388, 0.8494, 0.7745], ["Hf", 0.8057, 0.4575, 0.7635], ["Si", 0.8502, 0.8468, 0.948], ["O", 0.84, 0.8276, 0.9113], ["O", 0.2152, 0.8078, 0.7629], ["N", 0.3736, 0.7707, 0.8074], ["N", 0.1114, 0.5213, 0.8446], ["O", 0.6229, 0.3016, 0.9625], ["O", 0.1792, 0.2429, 0.9198], ["O", 0.7475, 0.0206, 0.708], ["O", 0.7495, 0.5446, 0.8006], ["N", 0.5046, 0.0117, 0.9595], ["Si", 0.1619, 0.6382, 0.7558], ["Si", 0.664, 0.4576, 0.8325], ["O", 0.1973, 0.2844, 0.8324], ["O", 0.5098, 0.9775, 0.6638], ["O", 0.2726, 0.0547, 0.8394], ["O", 0.1644, 0.935, 0.7143], ["O", 0.5059, 0.6851, 0.9192], ["Hf", 0.8359, 0.3413, 0.6866], ["O", 0.3906, 0.4474, 0.8896], ["O", 0.4923, 0.8231, 0.7102], ["O", 0.2448, 0.5554, 0.7672]]}, "definitions": "The barrier for holes is the channel's valence edge less the insulator's, and that for electrons is the insulator's conduction edge less the channel's. By our own rule, the glass's valence edge passes over one filled level for every 20 anions, which in oxides usually puts it 0.2 to 0.7 eV under the highest, and with nitrogen can put it further. Its conduction edge passes over up to as many empty levels that are spread over fewer than ten atoms.", "run_times": ["r²SCAN and HSE06 on the channel's crystal (8 atoms): 8 s on 16 vCPUs (Intel Xeon).", "melt, quench and vibrations of the glass with PET-MAD, 6 runs (105 atoms): 1,782 to 2,301 s each on 4 vCPUs (AMD EPYC).", "r²SCAN relaxation of the glass in the DFT code, 6 runs (105 atoms): 285 to 646 s each on 16 vCPUs (Intel Xeon).", "levels of the glass in the DFT code, once with HSE06 and twice with dielectric-dependent PBE0, 6 runs (105 atoms): 601 to 1,326 s each on 16 vCPUs (Intel Xeon).", "melt and quench of the insulator on the channel with PET-MAD, 10 runs (278 atoms): 1,133 to 2,535 s each on 16 vCPUs (AMD EPYC).", "r²SCAN relaxation of the stack in the DFT code, 10 runs (374 atoms): 211 to 961 s each on 16 vCPUs (Intel Xeon)."]}